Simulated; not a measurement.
{"material": "amorphous La₅₂Nb₄₈ oxide", "family": "optical oxide films and glasses", "design": {"base": "La", "second": "Nb", "second_percent": 48, "third": null, "third_percent": 0, "fourth": null, "fourth_percent": 0}, "nominal_atomic_percent": {"La": 17.45, "Nb": 16.11, "O": 66.44}, "method": "The learned potential PET-MAD-S 1.6 cooled 6 melts of about 101 atoms (starting temperature 3600 to 4400 K) at 80 to 96 K/ps, with its pressure corrected to DFT's, to 45% of their starting temperature, and then to 300 K in a few ps. r²SCAN+rVV10 then relaxed each glass's atoms and volume at 0 K. Springs kept the hot anions from pairing. So fast a quench leaves more disorder than a real glass has, and the composition may really crystallise or unmix. VASP then calculated the cells in r²SCAN+rVV10 at one k-point, without spin. A cell counts as relaxed if no force is over 0.15 eV/Å. A learned potential proposes how the ions follow a strain or a field, and directions in which it slides are pinned. That can leave one cell's modulus a fifth too high. The moduli are Voigt's averages, an upper bound. Neighbours are counted within 1.32 times the cation's usual distance to its three nearest anions, and their means are over the cations. The mean bond length averages each kind of bond's median. The formation energy is from the elements' crystals and molecules, whose runs had their own cutoff and k-meshes, with no correction. The electrons' responses are plain r²SCAN's. The spectrum is of independent electrons on a finer mesh, with the empty bands raised by HSE06's shift. Tauc's line is fitted where α is 30,000 to 200,000 per cm, and no gap is given where it ends well below the cells' lowest transitions. The index is at 633 nm, from ε∞ in a finite field, with that spectrum's dispersion.", "check_against_measurements": {"summary": "Against measurements on dense films and bulk glasses of oxides and oxynitrides, this method's mean error, and its root-mean-square error in a change, were: density 1% low and 5% (45 cases); Young's modulus 18% low and 21% (29 cases); index 1% high and 3% (34 cases); dielectric constant κ 3% low and 37% (76 cases); Tauc gap 13% low and 23% (31 cases, and 1 with no value). Over amorphous materials of all sorts, they were 1% high and 2% for 50 bond lengths, and 1% high and 13% for 53 coordination numbers. No formation energy or thermal conductivity was compared.", "properties": {"density": {"bar": "met", "least_change_taken_as_resolved": "12%"}, "Young's modulus": {"bar": "missed, with an error in a change of 21% (23% among films), against a bar of 11% and 64% for predicting no change", "least_change_taken_as_resolved": "26%"}, "refractive index": {"bar": "missed, with an error in a change of 4.1% among films, against a bar of 3.5% and 19% for predicting no change", "least_change_taken_as_resolved": "7%"}, "dielectric constant κ": {"bar": "missed, with an error in a change of 37% (45% among films), against a bar of 15% and 90% for predicting no change", "least_change_taken_as_resolved": "57%"}, "Tauc gap": {"bar": "missed, with an error in a change of 23%, against a bar of 9% and 39% for predicting no change", "least_change_taken_as_resolved": "26%"}, "mean bond length": {"bar": "missed, with an error in a change of 2.7% among films, against a bar of 2% and 22% for predicting no change", "least_change_taken_as_resolved": "4%"}, "mean coordination number": {"bar": "missed, with an error in a change of 13% (15% among films), against a bar of 10% and 69% for predicting no change", "least_change_taken_as_resolved": "17%"}}}, "known_limit": "In the comparison with measurements, five of nine films with much La or Zr had a calculated κ of 1.6 to 1.8 times the measured one, though two of LaLuO₃ had a third too little. So a rise in κ that comes from adding either may not be real.", "density_g_per_cm3": {"mean": 5.525, "standard_error": 0.075, "cells": 6}, "youngs_modulus_gpa": {"mean": 77.769, "standard_error": 4.138, "cells": 6}, "refractive_index": {"mean": 2.088, "standard_error": 0.019, "cells": 4}, "static_dielectric_constant": {"mean": 22.253, "standard_error": 0.928, "cells": 4}, "tauc_gap_ev": {"mean": 4.628, "standard_error": 0.026, "cells": 4}, "mean_coordination": {"mean": 6.574, "standard_error": 0.063, "cells": 6}, "mean_bond_length_angstrom": {"mean": 2.287, "standard_error": 0.007, "cells": 6}, "formation_energy_ev_per_atom": {"mean": -3.372, "standard_error": 0.011, "cells": 6}, "reuss_lower_bound_on_youngs_modulus_gpa": 67.109, "neighbours": {"La": {"O": {"number": 7.538, "median_distance_angstrom": 2.512}}, "Nb": {"O": {"number": 5.531, "median_distance_angstrom": 1.956}}, "O": {"La": {"number": 1.978, "median_distance_angstrom": 2.512}, "Nb": {"number": 1.342, "median_distance_angstrom": 1.956}}}, "spectrum": {"note": "Near and below the gap it includes the defect states that so fast a quench leaves.", "photon_energy_ev": [3.6, 4.1, 4.6, 5.1, 5.6, 6.1, 6.6, 7.1, 7.6], "epsilon_2": [0.0, 0.005, 0.037, 0.504, 1.904, 3.585, 4.609, 5.104, 4.898]}, "notes_on_the_results": {"remarks": ["HSE06's highest filled and lowest empty levels at Γ, which may be a defect's, lie 4.52, 4.24, 4.03, 4.61 eV apart in the cells. It puts the six levels on each side of the gap 1.06 eV further apart, on average, than r²SCAN does.", "Tauc's line is fitted to the cells' mean r²SCAN spectrum of independent electrons, raised by that much, where α is 30,000 to 200,000 cm⁻¹. α first reaches 10,000 cm⁻¹ at 4.80 eV and 100,000 cm⁻¹ at 5.35 eV.", "The cells' own indices are 2.106, 2.032, 2.094, 2.118, and those cells' mean density is 5.500 g/cm³."]}, "run_times": ["melt and quench on the learned potential PET-MAD-S 1.6 (with VASP's single points, to correct its pressure), 3 runs (101 atoms): 6,764 to 7,270 s each on 4 vCPUs (AMD EPYC).", "r²SCAN+rVV10 relaxation in VASP, 6 runs (101 to 102 atoms): 651 to 4,820 s each on 16 vCPUs (AMD EPYC).", "r²SCAN response to a field in VASP, 4 runs (101 to 102 atoms): 2,461 to 6,335 s each on 16 vCPUs (AMD EPYC, Intel Xeon).", "r²SCAN response to a field in VASP (again, by damped steps, as the Born charges had missed their sum rule) (101 atoms): 6,390 s on 16 vCPUs (AMD EPYC).", "r²SCAN+rVV10 force constants in VASP, 4 runs (101 to 102 atoms): 870 to 1,721 s each on 16 vCPUs (AMD EPYC, Intel Xeon).", "r²SCAN+rVV10 elastic constants in VASP, 6 runs (101 to 102 atoms): 1,267 to 2,349 s each on 16 vCPUs (AMD EPYC, Intel Xeon).", "HSE06 levels in VASP, 4 runs (101 to 102 atoms): 354 to 851 s each on 16 vCPUs (AMD EPYC, Intel Xeon).", "r²SCAN optical spectrum in VASP, 4 runs (101 to 102 atoms): 1,169 to 1,875 s each on 16 vCPUs (AMD EPYC, Intel Xeon).", "melt and quench on the learned potential PET-MAD-S 1.6, 3 runs (101 to 102 atoms): 4,887 to 5,079 s each on 4 vCPUs (Intel Xeon)."]}